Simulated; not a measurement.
{"formula": "Na3PS4", "space_group": "P-42_1c", "property": "the optical frequencies, with the atoms that move in each", "method": {"name": "lattice dynamics at Γ, starting from the crystal as relaxed in PBE0", "program": "our DFT code", "run_in": "PBE0", "as_run": ["Our DFT code calculated the vibrations at Γ by perturbation theory in PBE0, for the relaxed crystal. The force constants come from a coarser k-mesh than usual, and are corrected by the change that r²SCAN shows between the two."], "in_general": "The harmonic frequencies at the zone centre of the primitive cell are calculated in the ground state's own method and magnetic order, for a metal or an insulator. They leave out the longitudinal shift, anharmonicity and the rest of the zone, so they can't show that a crystal is stable. Against 15 or more crystals' measurements, r²SCAN's and HSE06's highest frequency was typically 2 or 3% off, more if soft. Our DFT code gives the force constants, or VASP the forces on displaced atoms, from which our own scripts take them. The scripts impose the crystal's symmetry and the acoustic sum rule, and find the modes."}, "notes": ["Our DFT code calculated the vibrations at Γ by perturbation theory in PBE0, for the relaxed crystal. The force constants come from a coarser k-mesh than usual, and are corrected by the change that r²SCAN shows between the two."], "values": {"lowest_optical_vibration_at_Γ_in_cm⁻¹": 24, "highest_vibration_at_Γ_without_the_longitudinal_shift_in_cm⁻¹": 578}, "structure": {"cell": {"a": 6.967, "c": 7.114}, "sites": [["Na", "2a", 0, 0, 0], ["Na", "4d", 0, 0.5, 0.0847], ["P", "2b", 0, 0, 0.5], ["S", "8e", 0.1505, 0.1891, 0.3355]], "relaxed_in": "PBE0", "starting_structure": "a measured one from the Crystallography Open Database"}, "notes_on_the_results": {"notes": ["Optical vibrations at Γ in cm⁻¹, each with the element that has the largest share of its kinetic energy: 24 (×2, 66% Na), 70 (91% Na), 71 (×2, 74% Na), 84 (83% Na), 92 (×2, 57% S), 94 (57% S), 115 (×2, 66% S), 118 (×2, 62% S), 125 (61% S), 136 (92% S), 147 (×2, 83% Na), 152 (89% Na), 153 (×2, 85% Na), 164 (59% Na), 165 (84% Na), 170 (82% Na), 192 (×2, 76% Na), 193 (×2, 76% Na), 208 (99% S), 210 (99% S), 225 (100% S), 226 (98% S), 271 (83% S), 272 (87% S), 281 (×2, 82% S), 283 (×2, 86% S), 421 (100% S), 422 (100% S), 546 (63% P), 548 (×2, 63% P), 576 (65% P), 578 (×2, 65% P). In a polar crystal these are the transverse frequencies.", "Each element's frequency in cm⁻¹, if one of its atoms moved in every primitive cell, all in step, with the other atoms held, as a root mean square over sites and directions: Na 140, P 463 and S 270. The root mean square of all the frequencies at Γ, with the three acoustic ones as zero, is 266 cm⁻¹."]}, "run_times": {"this_calculation": ["Our DFT code, PBE0 DFPT Γ-point phonons with their ground state (16 atoms, 3×3×3 k-mesh): 10 min on 32 vCPUs (Intel Xeon).", "Our DFT code, r²SCAN DFPT Γ-point phonons with their ground state, 2 runs (16 atoms): 23 s (3×3×3 k-mesh) and 36 s (48 k-points) on 16 vCPUs (Intel Xeon).", "Together these used 5.7 vCPU-hours."]}}